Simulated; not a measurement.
{"formula": "AgMg2InS4", "space_group": "I-42m", "property": "spin–orbit splittings at the band edges", "method": {"name": "r²SCAN with spin–orbit coupling", "program": "dft", "known_error": "In our tests on 11 semiconductors with no atom heavier than tellurium, r²SCAN's split-off energies were typically 5% under the measured ones (in Carrier and Wei, arXiv:cond-mat/0403409), while its gaps are usually too narrow, and its spin splittings have had only one test against measurement (Sakano et al., arXiv:1205.3005)."}, "notes": ["The bands, and so the gap, were made self-consistent with spin–orbit coupling, with no atom moved.", "The remaining notes are on the crystal's structure and ground state.", "r²SCAN puts Cu's and Ag's filled d levels too high, so such a compound's gap is typically 0.6 to 1.1 eV too narrow, and can close."], "values": {"r²SCAN_gap_without_the_coupling_eV": 2.22, "r²SCAN_gap_with_the_coupling_eV": 2.2, "valence_top_at": "Γ", "conduction_bottom_at": "Γ", "valence_spin_splitting_meV": 0, "valence_spin_splitting_coefficient_α_eV_Å": "under 0.05", "conduction_spin_splitting_meV": 0, "conduction_spin_splitting_coefficient_α_eV_Å": "under 0.05"}, "structure": {"cell": {"a": 5.796, "c": 11.246}, "sites": [["Ag", "2a", 0, 0, 0], ["Mg", "4d", 0, 0.5, 0.25], ["In", "2b", 0, 0, 0.5], ["S", "8i", 0.2429, 0.2429, 0.3698]], "relaxed_in": "r²SCAN", "starting_structure": "a calculated one from the Alexandria database"}, "ground_state": {"method": "r²SCAN", "program": "dft", "energy_above_hull_meV_per_atom": 15, "magnetic_order": "none"}, "notes_on_the_results": {"notes": ["Without the coupling, the valence edge at Γ has three levels within 112 meV. With it, the second pair of levels there lies 19 meV lower than the first, and the third 122 meV lower. The closest fit to one threefold level has a split-off energy of 27 meV. That doesn't count as a value, since unrelated levels can fit so small an energy by chance.", "Without the coupling, the conduction edge isn't a threefold level that lies clear of the other bands, so it gets no split-off energy.", "Spins at the valence edge: the band's two branches lie within 1 meV of each other. Near Γ they have no splitting that is linear in k, or one with a coefficient under 0.05 eV Å.", "Spins at the conduction edge: the band's two branches lie within 1 meV of each other. Near Γ they have no splitting that is linear in k, or one with a coefficient under 0.05 eV Å."]}, "run_times": {"this_property": ["r²SCAN+SOC single point with band energies (8 atoms, 75 k-points, with a search for the band edges): 56 s on 16 vCPUs (AMD EPYC)."]}}